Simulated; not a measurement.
{"material": "amorphous TiO₂", "defect": "holes trapped by the film itself, singly and as a closed-shell pair", "method": "These results are calculated by density functional theory, in the hybrid HSE06 unless a key names another functional. The film is modelled by 6 periodic cells, with no surface, which were chosen from 8 for a low energy and a wide gap. First the learned potential PET-MAD-S 1.6 quenched them from the melt at about 50 K/ps, with springs to keep hot anions from pairing. r²SCAN then aged each by keeping whichever of over 100 local disturbances lowered it, and r²SCAN+rVV10 relaxed it to zero stress. Plain r²SCAN then relaxed its atoms once more. Each site is one cell, with the deepest trap that was found in it at each charge. A pair can lie elsewhere than a single carrier, or switch several bonds, so U needn't be one trap's. Our plane-wave PAW DFT code relaxed each charge at fixed volume and spin, first in r²SCAN (500 eV) from distorted starts and from the neighbouring charges' structures, and then in HSE06 (450 eV) from the best of those, at Γ. Spin–orbit coupling and zero-point motion are left out. Charged cells have Kumagai and Oba's correction, and vertical levels that of Gake et al., both in our own code, with the film's dielectric constants from perturbation theory in r²SCAN, at Γ in one to three of its cells.", "known_error": "In our tests, mostly on vacancies, H and main-group guests in oxides and nitrides, a site's thermodynamic level in HSE06 moved by 0.05 eV in VASP at the same structures (root mean square), by 0.2 in a cell four times as large, and by 0.2 with 60% more starts, which moved a mean of six sites by 0.1. Most hardly moved, and a few by 1 eV or more. Those starts moved HSE06's vertical levels by 0.4 eV, and formation energies in both HSE06 and r²SCAN by 0.2, apart from two sites in Si₃N₄. Where we compared them, HSE06's gaps of such cells lay from about 1.5 eV under measured ones (SiO₂ and AlN) to about 1 over (Nb₂O₅), so whether a level near an edge is in a real film's gap isn't settled.", "check_against_measurements": "In HSE06, eleven vertical levels in amorphous oxides were 0.9 eV from measured absorption, photoemission and detrapping energies (root mean square), which misses our bar of 0.6, though an absorption also has the attraction that these leave out. The error in a change was 1.2 eV, against 2.1 for predicting none. HSE06's thermodynamic levels in two silicate glasses failed against redox potentials in melts: under 80% of pairs were in order, and changes were worse than predicting none. A melt compensates each charge and these cells don't, and the errors follow the defect's charge, by about 1 eV for each unit.", "definitions": "A level is the Fermi level at which two relaxed charges are equal in energy, whatever barrier lies between them. A vertical level keeps the atoms of its first charge, and has no attraction between electron and hole. Each method's edges are its own highest filled and lowest empty levels of the same cell with nothing added. They can be tail states, and they and the film's own traps can lie on the miscoordinated atoms that a fast quench leaves. U is the level at which a charge gains an electron less that at which it loses one. A carrier counts as spread if under about half of it lies in a sphere of 15 atoms' volume. So small a cell can't hold a shallow, hydrogen-like state. A state with no unpaired electron is spin-restricted. Each method has its own state of each charge, which is the lowest that it found, except that one with a spread carrier has to be 0.7 eV lower to count. Charges that weren't tried can be lower, as the film itself can trap further carriers. A bond is any contact within 0.45 Å of the covalent radii's sum that no third atom bridges at over 80°. An atom's spin or share is that in its Voronoi cell.", "charges_tried": ["+2", "+1", "0"], "site": "1 of 6", "the_host_cells_atoms_by_number_of_bonds_in_r2scan": {"O": {"2": 14, "3": 55, "4": 3}, "Ti": {"4": 1, "5": 11, "6": 22, "7": 2}}, "structure_before_relaxing_made_from_the_r2scan_host": {"lattice_angstrom": [[10.664, 0.099, 0.021], [0.099, 10.546, 0.112], [0.021, 0.118, 11.075]], "positions_angstrom": {"O1": [8.8, 3.4, 10.56], "O2": [9.72, 7.33, 10.16], "O3": [4.75, 6.49, 8.78], "O4": [3.1, 1.81, 10.62], "O5": [5.94, 9.86, 2.09], "O6": [5.13, 2.06, 8.07], "O7": [6.82, 10.5, 8.27], "O8": [3.29, 4.92, 2.75], "O9": [7.16, 10.32, 5.16], "O10": [10.29, 5.09, 1.02], "O11": [1.79, 2.48, 8.04], "O12": [2.86, 7.14, 7.31], "O13": [4.77, 0.85, 5.67], "O14": [10.26, 10.37, 5.11], "O15": [7.7, 7.9, 4.35], "O16": [4.46, 7.49, 2.28], "O17": [3.17, 9.18, 0.49], "O18": [6.52, 1.99, 11.0], "O19": [8.03, 10.03, 11.21], "O20": [10.56, 7.24, 7.83], "O21": [1.97, 7.42, 9.89], "O22": [2.68, 9.36, 2.98], "O23": [3.44, 0.05, 8.22], "O24": [3.84, 6.53, 4.94], "O25": [1.55, 10.35, 9.68], "O26": [4.18, 1.03, 3.21], "O27": [5.15, 9.0, 4.48], "O28": [8.65, 10.0, 3.05], "O29": [1.54, 6.83, 1.8], "O30": [9.84, 3.79, 7.91], "O31": [1.67, 1.27, 3.7], "O32": [7.6, 3.96, 4.65], "O33": [9.68, 2.14, 3.57], "O34": [9.09, 7.87, 1.73], "O35": [2.23, 4.7, 11.14], "O36": [9.08, 6.11, 3.54], "O37": [8.79, 5.57, 6.03], "O38": [9.51, 9.46, 8.94], "O39": [1.17, 9.17, 7.6], "O40": [0.3, 9.16, 2.86], "O41": [4.83, 3.27, 4.34], "O42": [8.1, 3.45, 1.87], "O43": [4.47, 4.78, 6.66], "O44": [0.3, 9.07, 0.34], "O45": [8.47, 1.62, 6.17], "O46": [6.2, 7.94, 11.08], "O47": [2.41, 3.32, 5.16], "O48": [3.74, 4.14, 9.2], "O49": [6.92, 1.63, 3.42], "O50": [5.19, 10.28, 10.47], "O51": [0.47, 2.68, 10.43], "O52": [5.61, 3.86, 1.54], "O53": [7.49, 5.64, 0.33], "O54": [6.21, 4.44, 9.73], "O55": [10.56, 7.53, 4.98], "O56": [2.18, 8.62, 5.2], "O57": [6.32, 6.72, 5.97], "O58": [9.71, 1.13, 1.04], "O59": [5.24, 8.75, 7.02], "O60": [1.5, 4.92, 8.7], "O61": [6.12, 5.5, 3.34], "O62": [4.41, 6.05, 11.19], "O63": [0.78, 4.79, 3.56], "O64": [0.85, 3.05, 1.94], "O65": [8.29, 8.88, 6.92], "O66": [8.31, 1.38, 9.09], "O67": [10.45, 3.67, 5.52], "O68": [1.2, 5.61, 6.14], "O69": [10.38, 1.09, 7.86], "O70": [7.39, 6.85, 8.74], "O71": [2.15, 0.57, 5.9], "O72": [7.06, 3.81, 7.34], "Ti73": [9.82, 2.92, 1.1], "Ti74": [3.1, 5.91, 9.79], "Ti75": [6.64, 3.42, 3.13], "Ti76": [5.33, 3.8, 8.12], "Ti77": [3.32, 10.65, 10.24], "Ti78": [4.73, 5.55, 1.94], "Ti79": [8.93, 7.76, 8.34], "Ti80": [7.44, 5.97, 4.61], "Ti81": [0.98, 4.05, 7.27], "Ti82": [3.41, 1.68, 4.71], "Ti83": [3.72, 8.1, 3.95], "Ti84": [9.38, 8.11, 3.58], "Ti85": [5.81, 10.7, 3.7], "Ti86": [1.64, 8.59, 1.57], "Ti87": [0.62, 2.85, 3.87], "Ti88": [0.65, 8.61, 9.5], "Ti89": [4.6, 6.89, 6.95], "Ti90": [1.29, 10.05, 4.34], "Ti91": [9.83, 2.5, 9.2], "Ti92": [6.24, 6.41, 10.04], "Ti93": [1.54, 0.41, 7.6], "Ti94": [1.39, 4.95, 1.73], "Ti95": [1.28, 7.54, 6.52], "Ti96": [9.12, 6.42, 0.58], "Ti97": [3.77, 4.58, 4.9], "Ti98": [5.05, 0.29, 7.38], "Ti99": [10.35, 5.62, 4.93], "Ti100": [9.4, 9.91, 1.3], "Ti101": [5.06, 8.83, 0.93], "Ti102": [8.68, 0.77, 4.37], "Ti103": [2.23, 3.2, 9.84], "Ti104": [8.46, 3.6, 6.33], "Ti105": [6.75, 8.65, 5.86], "Ti106": [7.0, 3.58, 0.18], "Ti107": [6.84, 0.49, 10.09], "Ti108": [8.76, 10.77, 7.73]}}, "gap_in_hse06_ev": 4.27, "gap_in_r2scan_ev": 3.01, "levels": [{"charges": "+2/+1", "above_valence_edge_in_hse06_ev": 2.0, "below_conduction_edge_in_hse06_ev": 2.27, "above_valence_edge_in_r2scan_ev": 1.04}, {"charges": "+1/0", "above_valence_edge_in_hse06_ev": 1.19, "below_conduction_edge_in_hse06_ev": 3.08, "above_valence_edge_in_r2scan_ev": 0.52}, {"charges": "+2/0", "above_valence_edge_in_hse06_ev": 1.6, "below_conduction_edge_in_hse06_ev": 2.67, "above_valence_edge_in_r2scan_ev": 0.78}], "vertical_levels": [{"from_charge": "+2", "to_charge": "+1", "above_valence_edge_in_hse06_ev": 4.04, "below_conduction_edge_in_hse06_ev": 0.23}, {"from_charge": "+1", "to_charge": "0", "above_valence_edge_in_hse06_ev": 2.87, "below_conduction_edge_in_hse06_ev": 1.4}], "u_by_charge_in_hse06_ev": {"+1": -0.82}, "states_in_hse06": [{"charge": "+2", "unpaired_electrons": 0, "carriers": "bound", "lowest_of_the_charges_tried_at_fermi_levels": "below 1.60 eV", "correction_included_in_hse06_ev": 0.17, "new_bonds_between_anions": ["O48–O60 at 1.44 Å"], "trapped_pairs": [{"what": "two holes, in a new bond", "mainly_on": [{"atom": "O48", "bonds": "O at 1.44, Ti at 1.99, Ti at 2.09, Ti at 2.23 Å"}, {"atom": "O60", "bonds": "O at 1.44, Ti at 2.02, Ti at 2.31 Å"}]}], "unpaired_electrons_tried_in_either_method": [0], "starts": {"HSE06": 2, "r²SCAN": 11}, "largest_force_ev_per_angstrom": 0.033, "relaxed_positions_of_atoms_that_moved_over_0.15_angstrom": {"O30": [9.97, 3.77, 7.8], "O43": [4.62, 4.85, 6.67], "O47": [2.5, 3.38, 5.45], "O48": [3.53, 4.2, 9.02], "O54": [6.05, 4.45, 9.71], "O60": [2.34, 4.84, 8.5], "O67": [10.54, 3.54, 5.47], "O68": [1.08, 5.54, 6.31], "Ti74": [3.11, 6.04, 9.93], "Ti76": [5.48, 3.81, 8.03], "Ti81": [1.09, 3.79, 6.88], "Ti87": [0.54, 2.75, 3.7], "Ti103": [2.14, 3.13, 9.97]}}, {"charge": "+1", "unpaired_electrons": 1, "carriers": "bound", "correction_included_in_hse06_ev": 0.04, "atoms_with_most_spin": [{"atom": "O60", "spin": 0.64, "bonds": "Ti at 2.06, Ti at 2.10, Ti at 2.13 Å"}, {"atom": "O48", "spin": 0.38, "bonds": "Ti at 1.93, Ti at 1.98, Ti at 2.05 Å"}], "other_minima": [{"uncorrected_energy_over_this_in_hse06_ev": 0.25, "unpaired_electrons": 1}, {"uncorrected_energy_over_this_in_hse06_ev": 0.49, "unpaired_electrons": 1}], "unpaired_electrons_tried_in_either_method": [1], "starts": {"HSE06": 6, "r²SCAN": 9}, "largest_force_ev_per_angstrom": 0.034, "relaxed_positions_of_atoms_that_moved_over_0.15_angstrom": {"O47": [2.46, 3.37, 5.47], "O60": [1.76, 4.87, 8.63], "Ti81": [1.08, 3.85, 6.97], "Ti87": [0.53, 2.78, 3.75]}}, {"charge": "0", "unpaired_electrons": 0, "lowest_of_the_charges_tried_at_fermi_levels": "above 1.60 eV", "unpaired_electrons_tried_in_either_method": [0], "starts": {"HSE06": 2, "r²SCAN": 3}, "largest_force_ev_per_angstrom": 0.014}]}